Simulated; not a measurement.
{"formula": "C7H14Cl2N4O2Zn", "space_group": "P-1", "property": "electric field gradients and quadrupole couplings", "method": {"name": "r²SCAN+rVV10", "program": "dft", "known_error": "In our tests on 74 crystals, 83 quadrupole couplings of various elements lay typically 10% from the measured ones, and within 25% four times in five, though small ones can be far off."}, "notes": ["The gradients are for atoms at rest. Vzz is the tensor's principal value of largest size. A coupling is the size of eQVzz/h, for the isotope's tabulated quadrupole moment Q (Stone, IAEA, INDC(NDS)-0833, 2021). A site's number counts its element's sites in the structure's order.", "Our tests had no ²H, and no ¹⁴N in a molecule. Where water or a CH₃, NH₃ or NH₄ group turns, a measured coupling is an average, and can be far smaller.", "The remaining notes are on the crystal's structure and ground state.", "In a crystal of molecules, the gap in r²SCAN+rVV10 was typically 35 to 45% narrower than by G₀W₀ in our tests."], "caution": "Some of these results are doubtful; see the notes after them.", "values": {"sites": {"Zn": {"Vzz_1e21_V_per_m2": -5.56, "asymmetry": 0.63, "isotope": "67Zn", "quadrupole_coupling_size_MHz": 16.4, "highest_NQR_line_MHz": 4.62}, "C1": {"Vzz_1e21_V_per_m2": 3.27, "asymmetry": 0.26}, "C2": {"Vzz_1e21_V_per_m2": 3.62, "asymmetry": 0.36}, "C3": {"Vzz_1e21_V_per_m2": -2.27, "asymmetry": 0.14}, "C4": {"Vzz_1e21_V_per_m2": 1.33, "asymmetry": 0.49}, "C5": {"Vzz_1e21_V_per_m2": 3.01, "asymmetry": 0.65}, "C6": {"Vzz_1e21_V_per_m2": 3.58, "asymmetry": 0.24}, "C7": {"Vzz_1e21_V_per_m2": 3.56, "asymmetry": 0.36}, "O1": {"Vzz_1e21_V_per_m2": -18.7, "asymmetry": 0.88, "isotope": "17O", "quadrupole_coupling_size_MHz": 11.6, "highest_NQR_line_MHz": 3.12}, "O2": {"Vzz_1e21_V_per_m2": 19.9, "asymmetry": 0.76, "isotope": "17O", "quadrupole_coupling_size_MHz": 12.3, "highest_NQR_line_MHz": 3.39}, "N1": {"Vzz_1e21_V_per_m2": 5.01, "asymmetry": 0.28, "isotope": "14N", "quadrupole_coupling_size_MHz": 2.48, "highest_NQR_line_MHz": 2.03}, "N2": {"Vzz_1e21_V_per_m2": -6.91, "asymmetry": 0.36, "isotope": "14N", "quadrupole_coupling_size_MHz": 3.42, "highest_NQR_line_MHz": 2.87}, "N3": {"Vzz_1e21_V_per_m2": -9.87, "asymmetry": 0.18, "isotope": "14N", "quadrupole_coupling_size_MHz": 4.88, "highest_NQR_line_MHz": 3.87}, "N4": {"Vzz_1e21_V_per_m2": 13.4, "asymmetry": 0.23, "isotope": "14N", "quadrupole_coupling_size_MHz": 6.62, "highest_NQR_line_MHz": 5.35}, "H1": {"Vzz_1e21_V_per_m2": 2.7, "asymmetry": 0.09, "isotope": "2H", "quadrupole_coupling_size_MHz": 0.186, "highest_NQR_line_MHz": 0.144}, "H2": {"Vzz_1e21_V_per_m2": 3.43, "asymmetry": 0.1, "isotope": "2H", "quadrupole_coupling_size_MHz": 0.237, "highest_NQR_line_MHz": 0.184}, "H3": {"Vzz_1e21_V_per_m2": 3.28, "asymmetry": 0.18, "isotope": "2H", "quadrupole_coupling_size_MHz": 0.226, "highest_NQR_line_MHz": 0.18}, "H4": {"Vzz_1e21_V_per_m2": 2.7, "asymmetry": 0.06, "isotope": "2H", "quadrupole_coupling_size_MHz": 0.186, "highest_NQR_line_MHz": 0.143}, "H5": {"Vzz_1e21_V_per_m2": 2.66, "asymmetry": 0.08, "isotope": "2H", "quadrupole_coupling_size_MHz": 0.184, "highest_NQR_line_MHz": 0.142}, "H6": {"Vzz_1e21_V_per_m2": 3.47, "asymmetry": 0.16, "isotope": "2H", "quadrupole_coupling_size_MHz": 0.24, "highest_NQR_line_MHz": 0.189}, "H7": {"Vzz_1e21_V_per_m2": 2.62, "asymmetry": 0.06, "isotope": "2H", "quadrupole_coupling_size_MHz": 0.181, "highest_NQR_line_MHz": 0.139}, "H8": {"Vzz_1e21_V_per_m2": 2.76, "asymmetry": 0.04, "isotope": "2H", "quadrupole_coupling_size_MHz": 0.191, "highest_NQR_line_MHz": 0.145}, "H9": {"Vzz_1e21_V_per_m2": 2.8, "asymmetry": 0.05, "isotope": "2H", "quadrupole_coupling_size_MHz": 0.193, "highest_NQR_line_MHz": 0.148}, "H10": {"Vzz_1e21_V_per_m2": 2.74, "asymmetry": 0.06, "isotope": "2H", "quadrupole_coupling_size_MHz": 0.189, "highest_NQR_line_MHz": 0.145}, "H11": {"Vzz_1e21_V_per_m2": 2.75, "asymmetry": 0.08, "isotope": "2H", "quadrupole_coupling_size_MHz": 0.19, "highest_NQR_line_MHz": 0.146}, "H12": {"Vzz_1e21_V_per_m2": 2.56, "asymmetry": 0.05, "isotope": "2H", "quadrupole_coupling_size_MHz": 0.177, "highest_NQR_line_MHz": 0.135}, "H13": {"Vzz_1e21_V_per_m2": 2.7, "asymmetry": 0.06, "isotope": "2H", "quadrupole_coupling_size_MHz": 0.187, "highest_NQR_line_MHz": 0.143}, "H14": {"Vzz_1e21_V_per_m2": 2.63, "asymmetry": 0.07, "isotope": "2H", "quadrupole_coupling_size_MHz": 0.182, "highest_NQR_line_MHz": 0.14}, "Cl1": {"Vzz_1e21_V_per_m2": 9.1, "asymmetry": 0.13, "Vzz_axis": "towards a neighbouring Zn", "isotope": "35Cl", "quadrupole_coupling_size_MHz": 18.0, "highest_NQR_line_MHz": 9.02}, "Cl2": {"Vzz_1e21_V_per_m2": 11.7, "asymmetry": 0.27, "Vzz_axis": "towards a neighbouring Zn", "isotope": "35Cl", "quadrupole_coupling_size_MHz": 23.1, "highest_NQR_line_MHz": 11.7}}}, "structure": {"cell": {"a": 7.525, "b": 7.642, "c": 10.451, "alpha": 90.04, "beta": 90.79, "gamma": 90.58}, "sites": [["Zn", "2i", 0.2272, 0.1885, 0.3946], ["C", "2i", 0.1873, 0.3035, 0.8577], ["C", "2i", 0.2291, 0.1811, 0.9684], ["C", "2i", 0.3241, 0.2714, 0.6454], ["C", "2i", 0.3404, 0.7909, 0.7271], ["C", "2i", 0.3655, 0.7268, 0.5941], ["C", "2i", 0.4656, 0.7724, 0.0562], ["C", "2i", 0.4948, 0.6446, 0.1651], ["O", "2i", 0.3909, 0.2299, 0.0311], ["O", "2i", 0.478, 0.3068, 0.5846], ["N", "2i", 0.1888, 0.2101, 0.5807], ["N", "2i", 0.23, 0.6487, 0.5347], ["N", "2i", 0.3368, 0.3111, 0.7703], ["N", "2i", 0.4788, 0.2436, 0.456], ["H", "2i", 0.0661, 0.2617, 0.8083], ["H", "2i", 0.078, 0.1805, 0.6311], ["H", "2i", 0.1167, 0.6257, 0.584], ["H", "2i", 0.1259, 0.1877, 0.0405], ["H", "2i", 0.166, 0.4356, 0.895], ["H", "2i", 0.2352, 0.608, 0.4427], ["H", "2i", 0.2378, 0.0457, 0.9335], ["H", "2i", 0.2549, 0.9056, 0.7236], ["H", "2i", 0.2714, 0.6908, 0.7825], ["H", "2i", 0.3457, 0.7351, 0.0022], ["H", "2i", 0.3855, 0.6517, 0.2313], ["H", "2i", 0.4483, 0.9049, 0.0944], ["H", "2i", 0.4666, 0.8246, 0.7736], ["H", "2i", 0.5009, 0.5107, 0.1283], ["Cl", "2i", 0.1129, 0.4151, 0.2813], ["Cl", "2i", 0.1791, 0.9466, 0.2834]], "relaxed_in": "r²SCAN+rVV10", "starting_structure": "a measured one from the Crystallography Open Database"}, "ground_state": {"method": "r²SCAN+rVV10", "program": "dft", "energy_above_hull_meV_per_atom": 228, "magnetic_order": "none"}, "notes_on_the_results": {"notes": ["By Löwdin's projections, Cl1's p orbital along the axis of Vzz holds 1.83 electrons, and the two across it 1.93 each on average; Cl2's p orbital along the axis of Vzz holds 1.79 electrons, and the two across it 1.95 each on average. These counts move charge from anions to cations, so they compare only between sites with like neighbours, and to about 0.03 electron. In our tests an imbalance of under 0.2 electron followed the gradient poorly.", "Where the asymmetry is near 1, Vzz's sign and axis say little.", "The remaining notes are on the crystal's structure and ground state.", "Its volume ends 5% smaller than in the measured structure from which it began. The calculation leaves out thermal and zero-point expansion."]}, "run_times": {"this_property": ["r²SCAN+rVV10 single point with electric field gradients (60 atoms, 64 k-points): 18 s on 16 vCPUs (AMD EPYC).", "r²SCAN+rVV10 single point (60 atoms, 64 k-points): 37 s on 16 vCPUs (AMD EPYC).", "Together these used 15 vCPU-minutes."]}}